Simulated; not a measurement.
{"material": "amorphous Ta₂O₅ on GaN", "family": "amorphous insulators on GaN and silicon carbide", "design": {"channel": "GaN", "host": "Ta", "guest": null, "share": 0.2, "nitrogen": 0}, "what": "one periodic stack of amorphous Ta₂O₅ and GaN(0001), with two interfaces", "formula": "Ga120Ta30H18N120O84", "method": "Quenched from the melt with the learned potential PET-MAD, and partly relaxed in r²SCAN with the channel's inner planes held. The barriers use this stack's line-up, HSE06 edges for the channel, and dielectric-dependent PBE0 edges for the vibrating glass. The channel is two mirrored halves, whose backs are capped with hydrogen and face each other across a gap.", "check_against_measurements": {"summary": "Barriers for holes were compared with 18 photoemission values from three groups, mostly of simple oxides on GaN. A change of insulator within one group's values was 0.63 eV off, against 1.03 eV for predicting no change, but among the metal oxides alone it was hardly better than predicting no change. Barriers for electrons failed the same check (1.6 eV off, no better than no change), and oxynitrides, the interface's own dipole and the other properties are unchecked.", "properties": {"barrier for holes": {"bar": "missed, with an error in a change of 0.63 eV, where 0.5 was allowed and predicting no change gives 1.03", "least_change_taken_as_resolved": "0.65 eV"}}, "failed": {"barrier for electrons": "an error in a change of 1.63 eV, against a bar of 0.50 and 1.60 for predicting no change"}}, "caveats": ["The hybrid's gaps of these glasses can miss those of real films by about 2 eV either way. Silica's is 9.9 eV against a measured 8.9 (Afanas'ev and Stesmans, 2000), and MgO's barriers on GaN are 2.3 eV for holes and 0.1 for electrons, against a measured 1.2 and 2.8 (Supardan and colleagues, 2019)."], "caution": "Some of these results are doubtful; see the notes after them.", "against_photoemission": "In this design's mean, the insulator's conduction edge over the channel's valence edge is 0.82 eV above one group's measured value, and the barrier for holes is 0.46 eV above one group's measured value.", "quench_ps": 13.8, "barriers_ev": {"electrons": 1.045, "holes": 1.48}, "r2scan_gap_at_one_k_point_ev": 2.357, "largest_force_left_ev_angstrom": 0.09, "structure_from_learned_potential": {"lattice_angstrom": [[9.567, 5.524, 0.0], [-9.567, 5.524, 0.0], [0.0, 0.0, 46.95]], "sites_fractional": [["Ga", 0.9967, 0.5012, 0.5972], ["Ga", 0.1591, 0.8345, 0.5982], ["Ga", 0.9984, 0.0034, 0.5969], ["Ga", 0.1629, 0.3341, 0.5979], ["Ga", 0.3292, 0.6744, 0.599], ["Ga", 0.329, 0.1686, 0.5976], ["Ga", 0.4979, 0.5023, 0.5983], ["Ga", 0.6559, 0.8321, 0.5967], ["Ga", 0.4975, 0.0024, 0.5955], ["Ga", 0.6612, 0.3328, 0.5967], ["Ga", 0.8275, 0.6726, 0.5985], ["Ga", 0.8291, 0.1708, 0.598], ["N", 0.1626, 0.6696, 0.5838], ["N", 0.3277, 0.0003, 0.5846], ["N", 0.1635, 0.1692, 0.5829], ["N", 0.3307, 0.5057, 0.5861], ["N", 0.4925, 0.8344, 0.5826], ["N", 0.4951, 0.3355, 0.584], ["N", 0.6621, 0.668, 0.5833], ["N", 0.8277, 0.0008, 0.5854], ["N", 0.6637, 0.1682, 0.5823], ["N", 0.8292, 0.5042, 0.5853], ["N", 0.9945, 0.8345, 0.5836], ["N", 0.9972, 0.3349, 0.5841], ["Ga", 0.1668, 0.6674, 0.5426], ["Ga", 0.3322, 0.9998, 0.5426], ["Ga", 0.1664, 0.167, 0.5421], ["Ga", 0.3332, 0.5012, 0.5433], ["Ga", 0.4987, 0.8329, 0.5418], ["Ga", 0.4992, 0.3336, 0.5425], ["Ga", 0.6663, 0.6666, 0.5423], ["Ga", 0.8326, 0.0002, 0.5429], ["Ga", 0.6667, 0.1668, 0.5417], ["Ga", 0.8329, 0.501, 0.5429], ["Ga", 0.9993, 0.8332, 0.5424], ["Ga", 0.9998, 0.3333, 0.5425], ["N", 0.0, 0.5, 0.5287], ["N", 0.1667, 0.8333, 0.5287], ["N", 0.0, 0.0, 0.5287], ["N", 0.1667, 0.3333, 0.5287], ["N", 0.3333, 0.6667, 0.5287], ["N", 0.3333, 0.1667, 0.5287], ["N", 0.5, 0.5, 0.5287], ["N", 0.6667, 0.8333, 0.5287], ["N", 0.5, 0.0, 0.5287], ["N", 0.6667, 0.3333, 0.5287], ["N", 0.8333, 0.6667, 0.5287], ["N", 0.8333, 0.1667, 0.5287], ["Ga", 0.0, 0.5, 0.487], ["Ga", 0.1667, 0.8333, 0.487], ["Ga", 0.0, 0.0, 0.487], ["Ga", 0.1667, 0.3333, 0.487], ["Ga", 0.3333, 0.6667, 0.487], ["Ga", 0.3333, 0.1667, 0.487], ["Ga", 0.5, 0.5, 0.487], ["Ga", 0.6667, 0.8333, 0.487], ["Ga", 0.5, 0.0, 0.487], ["Ga", 0.6667, 0.3333, 0.487], ["Ga", 0.8333, 0.6667, 0.487], ["Ga", 0.8333, 0.1667, 0.487], ["N", 0.1667, 0.6667, 0.4733], ["N", 0.3333, 1.0, 0.4733], ["N", 0.1667, 0.1667, 0.4733], ["N", 0.3333, 0.5, 0.4733], ["N", 0.5, 0.8333, 0.4733], ["N", 0.5, 0.3333, 0.4733], ["N", 0.6667, 0.6667, 0.4733], ["N", 0.8333, 1.0, 0.4733], ["N", 0.6667, 0.1667, 0.4733], ["N", 0.8333, 0.5, 0.4733], ["N", 0.0, 0.8333, 0.4733], ["N", 1.0, 0.3333, 0.4733], ["Ga", 0.1667, 0.6667, 0.4317], ["Ga", 0.3333, 1.0, 0.4317], ["Ga", 0.1667, 0.1667, 0.4317], ["Ga", 0.3333, 0.5, 0.4317], ["Ga", 0.5, 0.8333, 0.4317], ["Ga", 0.5, 0.3333, 0.4317], ["Ga", 0.6667, 0.6667, 0.4317], ["Ga", 0.8333, 1.0, 0.4317], ["Ga", 0.6667, 0.1667, 0.4317], ["Ga", 0.8333, 0.5, 0.4317], ["Ga", 0.0, 0.8333, 0.4317], ["Ga", 1.0, 0.3333, 0.4317], ["N", 0.0, 0.5, 0.418], ["N", 0.1667, 0.8333, 0.418], ["N", 0.0, 0.0, 0.418], ["N", 0.1667, 0.3333, 0.418], ["N", 0.3333, 0.6667, 0.418], ["N", 0.3333, 0.1667, 0.418], ["N", 0.5, 0.5, 0.418], ["N", 0.6667, 0.8333, 0.418], ["N", 0.5, 0.0, 0.418], ["N", 0.6667, 0.3333, 0.418], ["N", 0.8333, 0.6667, 0.418], ["N", 0.8333, 0.1667, 0.418], ["Ga", 0.0, 0.5, 0.3763], ["Ga", 0.1667, 0.8333, 0.3763], ["Ga", 0.0, 0.0, 0.3763], ["Ga", 0.1667, 0.3333, 0.3763], ["Ga", 0.3333, 0.6667, 0.3763], ["Ga", 0.3333, 0.1667, 0.3763], ["Ga", 0.5, 0.5, 0.3763], ["Ga", 0.6667, 0.8333, 0.3763], ["Ga", 0.5, 0.0, 0.3763], ["Ga", 0.6667, 0.3333, 0.3763], ["Ga", 0.8333, 0.6667, 0.3763], ["Ga", 0.8333, 0.1667, 0.3763], ["N", 0.1667, 0.6667, 0.3627], ["N", 0.3333, 1.0, 0.3627], ["N", 0.1667, 0.1667, 0.3627], ["N", 0.3333, 0.5, 0.3627], ["N", 0.5, 0.8333, 0.3627], ["N", 0.5, 0.3333, 0.3627], ["N", 0.6667, 0.6667, 0.3627], ["N", 0.8333, 1.0, 0.3627], ["N", 0.6667, 0.1667, 0.3627], ["N", 0.8333, 0.5, 0.3627], ["N", 0.0, 0.8333, 0.3627], ["N", 1.0, 0.3333, 0.3627], ["H", 0.3333, 1.0, 0.341], ["H", 0.1667, 0.1667, 0.341], ["H", 0.3333, 0.5, 0.341], ["H", 0.5, 0.8333, 0.341], ["H", 0.6667, 0.6667, 0.341], ["H", 0.6667, 0.1667, 0.341], ["H", 0.8333, 0.5, 0.341], ["H", 0.0, 0.8333, 0.341], ["H", 1.0, 0.3333, 0.341], ["Ga", 0.0068, 0.5024, 0.0005], ["Ga", 0.1708, 0.8343, 0.0016], ["Ga", 0.0034, 0.0022, 0.9991], ["Ga", 0.173, 0.3378, 0.0002], ["Ga", 0.3361, 0.6685, 0.9998], ["Ga", 0.3377, 0.1659, 0.9985], ["Ga", 0.5085, 0.5, 0.9993], ["Ga", 0.6695, 0.8263, 0.0007], ["Ga", 0.5044, 0.0041, 0.0009], ["Ga", 0.6677, 0.3311, 0.9971], ["Ga", 0.8397, 0.668, 0.0003], ["Ga", 0.8395, 0.1724, 0.0019], ["N", 0.1717, 0.6694, 0.0144], ["N", 0.3373, 0.0013, 0.0139], ["N", 0.1712, 0.1677, 0.0122], ["N", 0.3427, 0.5043, 0.0127], ["N", 0.5063, 0.8365, 0.0134], ["N", 0.5025, 0.3312, 0.013], ["N", 0.6729, 0.6649, 0.0145], ["N", 0.8351, 0.9996, 0.0123], ["N", 0.6705, 0.1692, 0.0137], ["N", 0.8344, 0.4976, 0.0121], ["N", 0.0032, 0.8363, 0.0141], ["N", 0.0073, 0.3368, 0.0155], ["Ga", 0.1674, 0.6669, 0.0555], ["Ga", 0.3339, 0.0006, 0.0554], ["Ga", 0.1675, 0.1667, 0.0546], ["Ga", 0.335, 0.5008, 0.0548], ["Ga", 0.5008, 0.8339, 0.0551], ["Ga", 0.5006, 0.3329, 0.0546], ["Ga", 0.6673, 0.6661, 0.0556], ["Ga", 0.8337, 0.9998, 0.0549], ["Ga", 0.6671, 0.1677, 0.0552], ["Ga", 0.8329, 0.499, 0.0545], ["Ga", 0.0, 0.8338, 0.0554], ["Ga", 0.0015, 0.3343, 0.056], ["N", 0.0, 0.5, 0.069], ["N", 0.1667, 0.8333, 0.069], ["N", 0.0, 0.0, 0.069], ["N", 0.1667, 0.3333, 0.069], ["N", 0.3333, 0.6667, 0.069], ["N", 0.3333, 0.1667, 0.069], ["N", 0.5, 0.5, 0.069], ["N", 0.6667, 0.8333, 0.069], ["N", 0.5, 0.0, 0.069], ["N", 0.6667, 0.3333, 0.069], ["N", 0.8333, 0.6667, 0.069], ["N", 0.8333, 0.1667, 0.069], ["Ga", 0.0, 0.5, 0.1106], ["Ga", 0.1667, 0.8333, 0.1106], ["Ga", 0.0, 0.0, 0.1106], ["Ga", 0.1667, 0.3333, 0.1106], ["Ga", 0.3333, 0.6667, 0.1106], ["Ga", 0.3333, 0.1667, 0.1106], ["Ga", 0.5, 0.5, 0.1106], ["Ga", 0.6667, 0.8333, 0.1106], ["Ga", 0.5, 0.0, 0.1106], ["Ga", 0.6667, 0.3333, 0.1106], ["Ga", 0.8333, 0.6667, 0.1106], ["Ga", 0.8333, 0.1667, 0.1106], ["N", 0.1667, 0.6667, 0.1243], ["N", 0.3333, 1.0, 0.1243], ["N", 0.1667, 0.1667, 0.1243], ["N", 0.3333, 0.5, 0.1243], ["N", 0.5, 0.8333, 0.1243], ["N", 0.5, 0.3333, 0.1243], ["N", 0.6667, 0.6667, 0.1243], ["N", 0.8333, 1.0, 0.1243], ["N", 0.6667, 0.1667, 0.1243], ["N", 0.8333, 0.5, 0.1243], ["N", 0.0, 0.8333, 0.1243], ["N", 1.0, 0.3333, 0.1243], ["Ga", 0.1667, 0.6667, 0.166], ["Ga", 0.3333, 1.0, 0.166], ["Ga", 0.1667, 0.1667, 0.166], ["Ga", 0.3333, 0.5, 0.166], ["Ga", 0.5, 0.8333, 0.166], ["Ga", 0.5, 0.3333, 0.166], ["Ga", 0.6667, 0.6667, 0.166], ["Ga", 0.8333, 1.0, 0.166], ["Ga", 0.6667, 0.1667, 0.166], ["Ga", 0.8333, 0.5, 0.166], ["Ga", 0.0, 0.8333, 0.166], ["Ga", 1.0, 0.3333, 0.166], ["N", 0.0, 0.5, 0.1796], ["N", 0.1667, 0.8333, 0.1796], ["N", 0.0, 0.0, 0.1796], ["N", 0.1667, 0.3333, 0.1796], ["N", 0.3333, 0.6667, 0.1796], ["N", 0.3333, 0.1667, 0.1796], ["N", 0.5, 0.5, 0.1796], ["N", 0.6667, 0.8333, 0.1796], ["N", 0.5, 0.0, 0.1796], ["N", 0.6667, 0.3333, 0.1796], ["N", 0.8333, 0.6667, 0.1796], ["N", 0.8333, 0.1667, 0.1796], ["Ga", 0.0, 0.5, 0.2213], ["Ga", 0.1667, 0.8333, 0.2213], ["Ga", 0.0, 0.0, 0.2213], ["Ga", 0.1667, 0.3333, 0.2213], ["Ga", 0.3333, 0.6667, 0.2213], ["Ga", 0.3333, 0.1667, 0.2213], ["Ga", 0.5, 0.5, 0.2213], ["Ga", 0.6667, 0.8333, 0.2213], ["Ga", 0.5, 0.0, 0.2213], ["Ga", 0.6667, 0.3333, 0.2213], ["Ga", 0.8333, 0.6667, 0.2213], ["Ga", 0.8333, 0.1667, 0.2213], ["N", 0.1667, 0.6667, 0.2349], ["N", 0.3333, 1.0, 0.2349], ["N", 0.1667, 0.1667, 0.2349], ["N", 0.3333, 0.5, 0.2349], ["N", 0.5, 0.8333, 0.2349], ["N", 0.5, 0.3333, 0.2349], ["N", 0.6667, 0.6667, 0.2349], ["N", 0.8333, 1.0, 0.2349], ["N", 0.6667, 0.1667, 0.2349], ["N", 0.8333, 0.5, 0.2349], ["N", 0.0, 0.8333, 0.2349], ["N", 1.0, 0.3333, 0.2349], ["H", 0.3333, 1.0, 0.2566], ["H", 0.1667, 0.1667, 0.2566], ["H", 0.3333, 0.5, 0.2566], ["H", 0.5, 0.8333, 0.2566], ["H", 0.6667, 0.6667, 0.2566], ["H", 0.6667, 0.1667, 0.2566], ["H", 0.8333, 0.5, 0.2566], ["H", 0.0, 0.8333, 0.2566], ["H", 1.0, 0.3333, 0.2566], ["O", 0.8751, 0.2246, 0.9644], ["O", 0.203, 0.2708, 0.865], ["O", 0.0189, 0.5195, 0.636], ["O", 0.0048, 0.1586, 0.6825], ["Ta", 0.6739, 0.6288, 0.9342], ["O", 0.5299, 0.5189, 0.6374], ["O", 0.6401, 0.2964, 0.6346], ["O", 0.6993, 0.1799, 0.7494], ["Ta", 0.5216, 0.8495, 0.9442], ["Ta", 0.124, 0.6563, 0.6621], ["Ta", 0.7168, 0.4208, 0.8282], ["O", 0.3747, 0.4091, 0.7998], ["O", 0.427, 0.001, 0.7379], ["Ta", 0.8665, 0.0113, 0.9164], ["Ta", 0.5011, 0.5408, 0.8256], ["O", 0.8289, 0.4143, 0.7991], ["O", 0.4331, 0.458, 0.7373], ["O", 0.4851, 0.6645, 0.7936], ["O", 0.0908, 0.5317, 0.6933], ["O", 0.6876, 0.2553, 0.8455], ["O", 0.6308, 0.5565, 0.6919], ["O", 0.9961, 0.991, 0.9585], ["O", 0.3099, 0.0786, 0.864], ["O", 0.7823, 0.0017, 0.8818], ["Ta", 0.638, 0.6743, 0.6598], ["O", 0.7599, 0.5416, 0.9123], ["O", 0.5374, 0.6185, 0.9096], ["O", 0.0059, 0.1995, 0.9163], ["O", 0.8545, 0.6947, 0.9605], ["O", 0.2848, 0.5659, 0.8448], ["O", 0.0346, 0.5103, 0.9623], ["O", 0.9156, 0.2588, 0.8673], ["Ta", 0.9901, 0.8564, 0.6643], ["O", 0.8106, 0.1889, 0.6363], ["O", 0.0705, 0.3635, 0.822], ["O", 0.0997, 0.5996, 0.8042], ["O", 0.1169, 0.9698, 0.9071], ["O", 0.118, 0.8123, 0.6373], ["O", 0.1674, 0.403, 0.7699], ["Ta", 0.2295, 0.9098, 0.8862], ["O", 0.6725, 0.5665, 0.8139], ["O", 0.3272, 0.6426, 0.7433], ["Ta", 0.1929, 0.6936, 0.8388], ["Ta", 0.4983, 0.3803, 0.7059], ["O", 0.3267, 0.3018, 0.6874], ["O", 0.5091, 0.0062, 0.9601], ["O", 0.8234, 0.5358, 0.8572], ["O", 0.8371, 0.8197, 0.9175], ["O", 0.4488, 0.4884, 0.8655], ["O", 0.3512, 0.8132, 0.811], ["O", 0.173, 0.3572, 0.9615], ["O", 0.3103, 0.7146, 0.6385], ["O", 0.5101, 0.7143, 0.6829], ["O", 0.5074, 0.3406, 0.8379], ["Ta", 0.6558, 0.1669, 0.6572], ["O", 0.3601, 0.7108, 0.9615], ["O", 0.1812, 0.7872, 0.7501], ["O", 0.7326, 0.9295, 0.7993], ["Ta", 0.0075, 0.4196, 0.7871], ["O", 0.6305, 0.7705, 0.9616], ["Ta", 0.5738, 0.1538, 0.7196], ["Ta", 0.1082, 0.3805, 0.8604], ["O", 0.521, 0.2802, 0.7367], ["O", 0.0232, 0.008, 0.6359], ["O", 0.2938, 0.7716, 0.69], ["O", 0.5638, 0.5019, 0.9618], ["O", 0.9315, 0.4117, 0.9118], ["O", 0.827, 0.8609, 0.6817], ["O", 0.5125, 0.0004, 0.6349], ["Ta", 0.8263, 0.0453, 0.6938], ["O", 0.1263, 0.8113, 0.8496], ["O", 0.759, 0.1871, 0.6961], ["O", 0.4907, 0.8115, 0.9063], ["O", 0.3062, 0.0361, 0.7883], ["O", 0.8962, 0.2123, 0.7838], ["O", 0.4548, 0.2741, 0.9048], ["Ta", 0.1739, 0.6421, 0.7275], ["O", 0.7264, 0.999, 0.9377], ["O", 0.6756, 0.9726, 0.6685], ["O", 0.3609, 0.1527, 0.9596], ["O", 0.0037, 0.7088, 0.6828], ["Ta", 0.02, 0.3521, 0.9431], ["O", 0.5461, 0.7261, 0.8457], ["Ta", 0.4038, 0.6398, 0.8825], ["O", 0.6402, 0.1599, 0.9028], ["Ta", 0.497, 0.1673, 0.9347], ["O", 0.7993, 0.0041, 0.7342], ["O", 0.0263, 0.503, 0.7495], ["O", 0.1625, 0.3096, 0.6364], ["Ta", 0.718, 0.1346, 0.8707], ["O", 0.5925, 0.9886, 0.8446], ["Ta", 0.0203, 0.8513, 0.9398], ["Ta", 0.5536, 0.8572, 0.8162], ["O", 0.4998, 0.0225, 0.6857], ["O", 0.5478, 0.966, 0.7811], ["Ta", 0.9182, 0.5494, 0.8936], ["O", 0.3106, 0.7745, 0.8732], ["O", 0.8142, 0.716, 0.6376], ["O", 0.1292, 0.0068, 0.6832], ["O", 0.2358, 0.4989, 0.8965], ["Ta", 0.1829, 0.1844, 0.6599], ["Ta", 0.3576, 0.5081, 0.767], ["Ta", 0.7486, 0.0589, 0.7684], ["O", 0.5882, 0.7839, 0.6335], ["Ta", 0.4646, 0.8421, 0.666], ["O", 0.6427, 0.2918, 0.9582], ["Ta", 0.3765, 0.2721, 0.8693], ["Ta", 0.3417, 0.9155, 0.7733], ["O", 0.0541, 0.5383, 0.8636], ["O", 0.5848, 0.28, 0.6871], ["O", 0.151, 0.8472, 0.9629], ["O", 0.3077, 0.1656, 0.6362], ["O", 0.37, 0.9851, 0.9132], ["O", 0.0573, 0.7242, 0.9074]]}, "structure_after_r2scan": {"lattice_angstrom": [[9.567, 5.524, 0.0], [-9.567, 5.524, 0.0], [0.0, 0.0, 46.95]], "sites_fractional": [["Ga", 0.998, 0.4999, 0.5975], ["Ga", 0.1596, 0.8323, 0.5983], ["Ga", 0.9989, 0.002, 0.597], ["Ga", 0.1633, 0.3325, 0.5982], ["Ga", 0.3294, 0.6728, 0.5987], ["Ga", 0.3294, 0.1669, 0.5976], ["Ga", 0.4982, 0.5005, 0.5983], ["Ga", 0.6562, 0.83, 0.5969], ["Ga", 0.4981, 0.0012, 0.5956], ["Ga", 0.6611, 0.3305, 0.5973], ["Ga", 0.828, 0.6705, 0.5984], ["Ga", 0.8297, 0.1703, 0.5982], ["N", 0.1631, 0.6685, 0.5838], ["N", 0.328, 0.9987, 0.5847], ["N", 0.1639, 0.1678, 0.583], ["N", 0.331, 0.5041, 0.5861], ["N", 0.4935, 0.8333, 0.5828], ["N", 0.4957, 0.3338, 0.5841], ["N", 0.6628, 0.6666, 0.5834], ["N", 0.8279, 0.9997, 0.5857], ["N", 0.6642, 0.167, 0.5825], ["N", 0.8297, 0.5021, 0.5857], ["N", 0.9951, 0.8332, 0.5838], ["N", 0.9981, 0.3337, 0.5842], ["Ga", 0.1667, 0.6673, 0.5425], ["Ga", 0.3322, 0.9997, 0.5427], ["Ga", 0.1666, 0.1671, 0.5422], ["Ga", 0.3331, 0.5008, 0.5433], ["Ga", 0.4988, 0.8329, 0.5418], ["Ga", 0.4993, 0.3334, 0.5426], ["Ga", 0.6664, 0.6664, 0.5423], ["Ga", 0.8326, 0.0002, 0.543], ["Ga", 0.6668, 0.1668, 0.5418], ["Ga", 0.8329, 0.5006, 0.5431], ["Ga", 0.9994, 0.8331, 0.5424], ["Ga", 1.0, 0.3332, 0.5426], ["N", 0.0, 0.5, 0.5287], ["N", 0.1667, 0.8333, 0.5287], ["N", 0.0, 0.0, 0.5287], ["N", 0.1667, 0.3333, 0.5287], ["N", 0.3333, 0.6667, 0.5287], ["N", 0.3333, 0.1667, 0.5287], ["N", 0.5, 0.5, 0.5287], ["N", 0.6667, 0.8333, 0.5287], ["N", 0.5, 0.0, 0.5287], ["N", 0.6667, 0.3333, 0.5287], ["N", 0.8333, 0.6667, 0.5287], ["N", 0.8333, 0.1667, 0.5287], ["Ga", 0.0, 0.5, 0.487], ["Ga", 0.1667, 0.8333, 0.487], ["Ga", 0.0, 0.0, 0.487], ["Ga", 0.1667, 0.3333, 0.487], ["Ga", 0.3333, 0.6667, 0.487], ["Ga", 0.3333, 0.1667, 0.487], ["Ga", 0.5, 0.5, 0.487], ["Ga", 0.6667, 0.8333, 0.487], ["Ga", 0.5, 0.0, 0.487], ["Ga", 0.6667, 0.3333, 0.487], ["Ga", 0.8333, 0.6667, 0.487], ["Ga", 0.8333, 0.1667, 0.487], ["N", 0.1667, 0.6667, 0.4733], ["N", 0.3333, 1.0, 0.4733], ["N", 0.1667, 0.1667, 0.4733], ["N", 0.3333, 0.5, 0.4733], ["N", 0.5, 0.8333, 0.4733], ["N", 0.5, 0.3333, 0.4733], ["N", 0.6667, 0.6667, 0.4733], ["N", 0.8333, 1.0, 0.4733], ["N", 0.6667, 0.1667, 0.4733], ["N", 0.8333, 0.5, 0.4733], ["N", 0.0, 0.8333, 0.4733], ["N", 1.0, 0.3333, 0.4733], ["Ga", 0.1667, 0.6667, 0.4317], ["Ga", 0.3333, 1.0, 0.4317], ["Ga", 0.1667, 0.1667, 0.4317], ["Ga", 0.3333, 0.5, 0.4317], ["Ga", 0.5, 0.8333, 0.4317], ["Ga", 0.5, 0.3333, 0.4317], ["Ga", 0.6667, 0.6667, 0.4317], ["Ga", 0.8333, 1.0, 0.4317], ["Ga", 0.6667, 0.1667, 0.4317], ["Ga", 0.8333, 0.5, 0.4317], ["Ga", 0.0, 0.8333, 0.4317], ["Ga", 1.0, 0.3333, 0.4317], ["N", 0.0, 0.5, 0.418], ["N", 0.1667, 0.8333, 0.418], ["N", 0.0, 0.0, 0.418], ["N", 0.1667, 0.3333, 0.418], ["N", 0.3333, 0.6667, 0.418], ["N", 0.3333, 0.1667, 0.418], ["N", 0.5, 0.5, 0.418], ["N", 0.6667, 0.8333, 0.418], ["N", 0.5, 0.0, 0.418], ["N", 0.6667, 0.3333, 0.418], ["N", 0.8333, 0.6667, 0.418], ["N", 0.8333, 0.1667, 0.418], ["Ga", 0.0, 0.5, 0.3763], ["Ga", 0.1667, 0.8333, 0.3763], ["Ga", 0.0, 0.0, 0.3763], ["Ga", 0.1667, 0.3333, 0.3763], ["Ga", 0.3333, 0.6667, 0.3763], ["Ga", 0.3333, 0.1667, 0.3763], ["Ga", 0.5, 0.5, 0.3763], ["Ga", 0.6667, 0.8333, 0.3763], ["Ga", 0.5, 0.0, 0.3763], ["Ga", 0.6667, 0.3333, 0.3763], ["Ga", 0.8333, 0.6667, 0.3763], ["Ga", 0.8333, 0.1667, 0.3763], ["N", 0.1667, 0.6667, 0.3627], ["N", 0.3333, 1.0, 0.3627], ["N", 0.1667, 0.1667, 0.3627], ["N", 0.3333, 0.5, 0.3627], ["N", 0.5, 0.8333, 0.3627], ["N", 0.5, 0.3333, 0.3627], ["N", 0.6667, 0.6667, 0.3627], ["N", 0.8333, 1.0, 0.3627], ["N", 0.6667, 0.1667, 0.3627], ["N", 0.8333, 0.5, 0.3627], ["N", 0.0, 0.8333, 0.3627], ["N", 1.0, 0.3333, 0.3627], ["H", 0.3333, 1.0, 0.341], ["H", 0.1667, 0.1667, 0.341], ["H", 0.3333, 0.5, 0.341], ["H", 0.5, 0.8333, 0.341], ["H", 0.6667, 0.6667, 0.341], ["H", 0.6667, 0.1667, 0.341], ["H", 0.8333, 0.5, 0.341], ["H", 0.0, 0.8333, 0.341], ["H", 1.0, 0.3333, 0.341], ["Ga", 0.0064, 0.5006, 0.0004], ["Ga", 0.1698, 0.833, 0.0017], ["Ga", 0.0017, 0.9996, 0.9985], ["Ga", 0.173, 0.3362, 0.0003], ["Ga", 0.3349, 0.6664, 0.9999], ["Ga", 0.3364, 0.1638, 0.9986], ["Ga", 0.5076, 0.498, 0.9995], ["Ga", 0.6679, 0.8239, 0.0005], ["Ga", 0.5036, 0.0015, 0.001], ["Ga", 0.6657, 0.3284, 0.997], ["Ga", 0.838, 0.6652, 0.0006], ["Ga", 0.8397, 0.1714, 0.0017], ["N", 0.171, 0.668, 0.0144], ["N", 0.3367, 0.9994, 0.014], ["N", 0.1695, 0.165, 0.0121], ["N", 0.3423, 0.503, 0.0129], ["N", 0.5054, 0.8344, 0.0135], ["N", 0.5016, 0.3291, 0.0131], ["N", 0.672, 0.6632, 0.0146], ["N", 0.8341, 0.9977, 0.0121], ["N", 0.6703, 0.1673, 0.0136], ["N", 0.8336, 0.4951, 0.012], ["N", 0.0019, 0.8347, 0.0141], ["N", 0.0076, 0.3357, 0.0155], ["Ga", 0.1672, 0.6667, 0.0556], ["Ga", 0.3338, 0.0004, 0.0554], ["Ga", 0.1672, 0.1663, 0.0545], ["Ga", 0.3349, 0.5006, 0.0548], ["Ga", 0.5007, 0.8337, 0.0552], ["Ga", 0.5004, 0.3325, 0.0546], ["Ga", 0.6672, 0.6659, 0.0557], ["Ga", 0.8336, 0.9995, 0.0547], ["Ga", 0.6671, 0.1675, 0.0551], ["Ga", 0.8327, 0.4985, 0.0545], ["Ga", 0.9998, 0.8337, 0.0554], ["Ga", 0.0014, 0.3342, 0.056], ["N", 0.0, 0.5, 0.069], ["N", 0.1667, 0.8333, 0.069], ["N", 0.0, 0.0, 0.069], ["N", 0.1667, 0.3333, 0.069], ["N", 0.3333, 0.6667, 0.069], ["N", 0.3333, 0.1667, 0.069], ["N", 0.5, 0.5, 0.069], ["N", 0.6667, 0.8333, 0.069], ["N", 0.5, 0.0, 0.069], ["N", 0.6667, 0.3333, 0.069], ["N", 0.8333, 0.6667, 0.069], ["N", 0.8333, 0.1667, 0.069], ["Ga", 0.0, 0.5, 0.1106], ["Ga", 0.1667, 0.8333, 0.1106], ["Ga", 0.0, 0.0, 0.1106], ["Ga", 0.1667, 0.3333, 0.1106], ["Ga", 0.3333, 0.6667, 0.1106], ["Ga", 0.3333, 0.1667, 0.1106], ["Ga", 0.5, 0.5, 0.1106], ["Ga", 0.6667, 0.8333, 0.1106], ["Ga", 0.5, 0.0, 0.1106], ["Ga", 0.6667, 0.3333, 0.1106], ["Ga", 0.8333, 0.6667, 0.1106], ["Ga", 0.8333, 0.1667, 0.1106], ["N", 0.1667, 0.6667, 0.1243], ["N", 0.3333, 1.0, 0.1243], ["N", 0.1667, 0.1667, 0.1243], ["N", 0.3333, 0.5, 0.1243], ["N", 0.5, 0.8333, 0.1243], ["N", 0.5, 0.3333, 0.1243], ["N", 0.6667, 0.6667, 0.1243], ["N", 0.8333, 1.0, 0.1243], ["N", 0.6667, 0.1667, 0.1243], ["N", 0.8333, 0.5, 0.1243], ["N", 0.0, 0.8333, 0.1243], ["N", 1.0, 0.3333, 0.1243], ["Ga", 0.1667, 0.6667, 0.166], ["Ga", 0.3333, 1.0, 0.166], ["Ga", 0.1667, 0.1667, 0.166], ["Ga", 0.3333, 0.5, 0.166], ["Ga", 0.5, 0.8333, 0.166], ["Ga", 0.5, 0.3333, 0.166], ["Ga", 0.6667, 0.6667, 0.166], ["Ga", 0.8333, 1.0, 0.166], ["Ga", 0.6667, 0.1667, 0.166], ["Ga", 0.8333, 0.5, 0.166], ["Ga", 0.0, 0.8333, 0.166], ["Ga", 1.0, 0.3333, 0.166], ["N", 0.0, 0.5, 0.1796], ["N", 0.1667, 0.8333, 0.1796], ["N", 0.0, 0.0, 0.1796], ["N", 0.1667, 0.3333, 0.1796], ["N", 0.3333, 0.6667, 0.1796], ["N", 0.3333, 0.1667, 0.1796], ["N", 0.5, 0.5, 0.1796], ["N", 0.6667, 0.8333, 0.1796], ["N", 0.5, 0.0, 0.1796], ["N", 0.6667, 0.3333, 0.1796], ["N", 0.8333, 0.6667, 0.1796], ["N", 0.8333, 0.1667, 0.1796], ["Ga", 0.0, 0.5, 0.2213], ["Ga", 0.1667, 0.8333, 0.2213], ["Ga", 0.0, 0.0, 0.2213], ["Ga", 0.1667, 0.3333, 0.2213], ["Ga", 0.3333, 0.6667, 0.2213], ["Ga", 0.3333, 0.1667, 0.2213], ["Ga", 0.5, 0.5, 0.2213], ["Ga", 0.6667, 0.8333, 0.2213], ["Ga", 0.5, 0.0, 0.2213], ["Ga", 0.6667, 0.3333, 0.2213], ["Ga", 0.8333, 0.6667, 0.2213], ["Ga", 0.8333, 0.1667, 0.2213], ["N", 0.1667, 0.6667, 0.2349], ["N", 0.3333, 1.0, 0.2349], ["N", 0.1667, 0.1667, 0.2349], ["N", 0.3333, 0.5, 0.2349], ["N", 0.5, 0.8333, 0.2349], ["N", 0.5, 0.3333, 0.2349], ["N", 0.6667, 0.6667, 0.2349], ["N", 0.8333, 1.0, 0.2349], ["N", 0.6667, 0.1667, 0.2349], ["N", 0.8333, 0.5, 0.2349], ["N", 0.0, 0.8333, 0.2349], ["N", 1.0, 0.3333, 0.2349], ["H", 0.3333, 1.0, 0.2566], ["H", 0.1667, 0.1667, 0.2566], ["H", 0.3333, 0.5, 0.2566], ["H", 0.5, 0.8333, 0.2566], ["H", 0.6667, 0.6667, 0.2566], ["H", 0.6667, 0.1667, 0.2566], ["H", 0.8333, 0.5, 0.2566], ["H", 0.0, 0.8333, 0.2566], ["H", 1.0, 0.3333, 0.2566], ["O", 0.8819, 0.2228, 0.9644], ["O", 0.1882, 0.2515, 0.8671], ["O", 0.0265, 0.5178, 0.636], ["O", 0.0042, 0.1521, 0.683], ["Ta", 0.6676, 0.619, 0.934], ["O", 0.5286, 0.5136, 0.6374], ["O", 0.6377, 0.2904, 0.6351], ["O", 0.6923, 0.1589, 0.7507], ["Ta", 0.5181, 0.8426, 0.9441], ["Ta", 0.1281, 0.654, 0.6626], ["Ta", 0.7045, 0.397, 0.8286], ["O", 0.3628, 0.3874, 0.8009], ["O", 0.4225, 0.9881, 0.7385], ["Ta", 0.8647, 0.0049, 0.9188], ["Ta", 0.4901, 0.5179, 0.8267], ["O", 0.8197, 0.3877, 0.8005], ["O", 0.4294, 0.4415, 0.7384], ["O", 0.4746, 0.6419, 0.7945], ["O", 0.0807, 0.5232, 0.6937], ["O", 0.6649, 0.2307, 0.8469], ["O", 0.6291, 0.5451, 0.6918], ["O", 0.9892, 0.9817, 0.958], ["O", 0.3009, 0.062, 0.8644], ["O", 0.7757, 0.9903, 0.8846], ["Ta", 0.6399, 0.6667, 0.66], ["O", 0.7514, 0.5316, 0.9122], ["O", 0.5284, 0.6065, 0.91], ["O", 0.0028, 0.1942, 0.9163], ["O", 0.849, 0.6846, 0.9608], ["O", 0.2697, 0.5464, 0.8465], ["O", 0.0373, 0.5072, 0.9623], ["O", 0.9003, 0.245, 0.8681], ["Ta", 0.9917, 0.8518, 0.6643], ["O", 0.8133, 0.1924, 0.6365], ["O", 0.0599, 0.341, 0.8237], ["O", 0.0896, 0.5766, 0.8053], ["O", 0.1063, 0.9557, 0.9069], ["O", 0.1193, 0.8079, 0.6375], ["O", 0.1578, 0.3801, 0.7709], ["Ta", 0.2208, 0.8948, 0.8865], ["O", 0.6621, 0.5445, 0.815], ["O", 0.3144, 0.6204, 0.7448], ["Ta", 0.183, 0.6761, 0.8392], ["Ta", 0.4978, 0.3696, 0.7063], ["O", 0.3269, 0.2938, 0.6877], ["O", 0.5029, 0.998, 0.9605], ["O", 0.8111, 0.5119, 0.8575], ["O", 0.8281, 0.8097, 0.9184], ["O", 0.4331, 0.4693, 0.8667], ["O", 0.3432, 0.7935, 0.8119], ["O", 0.1774, 0.3542, 0.9616], ["O", 0.3139, 0.7124, 0.638], ["O", 0.5204, 0.7147, 0.6837], ["O", 0.4943, 0.3235, 0.8392], ["Ta", 0.6563, 0.1613, 0.6575], ["O", 0.3572, 0.7046, 0.9615], ["O", 0.1727, 0.77, 0.7501], ["O", 0.723, 0.9047, 0.7993], ["Ta", 0.999, 0.394, 0.7885], ["O", 0.6232, 0.7606, 0.962], ["Ta", 0.5717, 0.1404, 0.7204], ["Ta", 0.0958, 0.3624, 0.8623], ["O", 0.5235, 0.2697, 0.7371], ["O", 0.023, 0.004, 0.636], ["O", 0.2957, 0.7559, 0.6895], ["O", 0.5598, 0.4949, 0.9622], ["O", 0.9199, 0.3993, 0.913], ["O", 0.8271, 0.8537, 0.6817], ["O", 0.5145, 0.9974, 0.6349], ["Ta", 0.8258, 0.0366, 0.6937], ["O", 0.1157, 0.7929, 0.8503], ["O", 0.7568, 0.1778, 0.6971], ["O", 0.4869, 0.8022, 0.9063], ["O", 0.3002, 0.0147, 0.7892], ["O", 0.889, 0.1875, 0.7846], ["O", 0.4462, 0.2591, 0.9053], ["Ta", 0.1604, 0.62, 0.7287], ["O", 0.724, 0.9928, 0.9404], ["O", 0.6829, 0.9724, 0.6666], ["O", 0.3536, 0.1437, 0.9599], ["O", 0.0068, 0.7071, 0.6832], ["Ta", 0.026, 0.351, 0.9429], ["O", 0.5308, 0.7035, 0.8466], ["Ta", 0.3928, 0.6256, 0.8834], ["O", 0.6278, 0.1399, 0.9041], ["Ta", 0.4897, 0.155, 0.9352], ["O", 0.7936, 0.9864, 0.7338], ["O", 0.0178, 0.4811, 0.751], ["O", 0.164, 0.3058, 0.6368], ["Ta", 0.7052, 0.1148, 0.8718], ["O", 0.5898, 0.9685, 0.8447], ["Ta", 0.0132, 0.8377, 0.9397], ["Ta", 0.5454, 0.8353, 0.8162], ["O", 0.5007, 0.0083, 0.6864], ["O", 0.5391, 0.9405, 0.7809], ["Ta", 0.9095, 0.5351, 0.8937], ["O", 0.3007, 0.7586, 0.8741], ["O", 0.8149, 0.7093, 0.6378], ["O", 0.1302, 0.002, 0.6833], ["O", 0.2245, 0.4857, 0.8985], ["Ta", 0.183, 0.1787, 0.6598], ["Ta", 0.3483, 0.4867, 0.7677], ["Ta", 0.7419, 0.0355, 0.7684], ["O", 0.5895, 0.7774, 0.6338], ["Ta", 0.4694, 0.8356, 0.6656], ["O", 0.6358, 0.2829, 0.9583], ["Ta", 0.3635, 0.2551, 0.8703], ["Ta", 0.3352, 0.8961, 0.7732], ["O", 0.0448, 0.5229, 0.8648], ["O", 0.5789, 0.2648, 0.6873], ["O", 0.1457, 0.8403, 0.9631], ["O", 0.3074, 0.1599, 0.6363], ["O", 0.3582, 0.9697, 0.9142], ["O", 0.047, 0.7104, 0.9084]]}, "definitions": "The barrier for holes is the channel's valence edge less the insulator's, and that for electrons is the insulator's conduction edge less the channel's. By our own rule, the glass's valence edge passes over one filled level for every 20 anions, which in oxides usually puts it 0.2 to 0.7 eV under the highest, and with nitrogen can put it further. Its conduction edge passes over up to as many empty levels that are spread over fewer than ten atoms.", "notes_on_the_results": {"known_limit": "Against 12 measured cases on GaN and SiC, ten of this method's conduction edges were within about 0.8 eV, as often high as low. MgO's was about 3 eV too low, and that of an oxide of Al and Ti 1.5 eV too high. So a change in the barrier for electrons between insulators was no better than predicting none. "}, "run_times": ["r²SCAN and HSE06 on the channel's crystal (4 atoms): 11 s on 16 vCPUs (Intel Xeon).", "melt, quench and vibrations of the glass with PET-MAD, 6 runs (98 atoms): 900 to 1,981 s each on 4 vCPUs (AMD EPYC, Intel Xeon).", "r²SCAN relaxation of the glass in the DFT code, 6 runs (98 atoms): 135 to 507 s each on 16 vCPUs (AMD EPYC, Intel Xeon).", "levels of the glass in the DFT code, once with HSE06 and twice with dielectric-dependent PBE0, 6 runs (98 atoms): 205 to 414 s each on 16 vCPUs (AMD EPYC).", "melt and quench of the insulator on the channel with PET-MAD, 10 runs (282 atoms): 647 to 1,406 s each on 16 vCPUs (AMD EPYC, Intel Xeon).", "r²SCAN relaxation of the stack in the DFT code, 10 runs (372 atoms): 353 to 814 s each on 16 vCPUs (AMD EPYC, Intel Xeon)."]}